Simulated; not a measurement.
{"material": "amorphous B₅₈Si₄₂ at 1.900 g/cm³", "family": "covalent amorphous films", "design": {"base": "B", "second": "Si", "second_percent": 42, "third": null, "third_percent": 0, "fourth": null, "fourth_percent": 0, "packing": 80}, "method": "VASP, version 6.6.1. Learned potentials (NEP89, and with Si also a NEP fitted to PBEsol) cool six melts of 100 to 155 atoms at the design's density, with springs that keep H₂, N₂ and O₂ from forming, and with Si also keep O from bonding to C or H. Each melt is cooled at four rates, and PET-MAD anneals the lowest in energy of those with no crystallites or stacked layers, so a design can end amorphous only because it was cooled faster. r²SCAN+rVV10 (PAW, one k-point) relaxes each glass's atoms at 0 K, and gives its stresses under strains of 1.5%, in which the potential proposes how the ions follow. Directions in which it slides are pinned, which can raise a modulus and lower κ, and a cell over 1.6 times as stiff as the median is left out. On four cells, r²SCAN gives the spectrum of independent electrons, whose empty bands are raised by HSE06's shift, and a finite field gives ε∞ and the Born charges, for κ. Where those miss their sum rule by over 0.015 e an atom the field is run again, and one that stays over 0.1 is left out. The index is from that ε∞, with the spectrum's dispersion. A cell has no ε∞ where its r²SCAN gap at the field's one k-point is under 0.25 eV, or where ε∞ differs by over 1.4 times between axes, is over 20, or lies far above its own spectrum's sum. Each cell's numbers of atoms are rounded so that it has an even number of electrons. The random starts are fixed, so a design always gives the same cells, and designs a point or two apart often share some.", "check_against_measurements": {"summary": "Against measurements on deposited films, at their measured densities, this method's mean error, and its root-mean-square error in a change, were: Young's modulus 15% high and 31% (9 cases, and 4 with no value); index 31% high and 76% (10 cases, and 7 with no value); dielectric constant κ 4% low and 23% (13 cases, and 1 with no value). Over amorphous materials of all sorts, they were 1% high and 2% for 50 bond lengths, and 1% high and 13% for 53 coordination numbers. The index did no better than predicting no change. No formation energy or thermal conductivity was compared.", "properties": {"Young's modulus": {"bar": "missed, with an error in a change of 31%, against a bar of 22% and 143% for predicting no change", "least_change_taken_as_resolved": "37%"}, "dielectric constant κ": {"bar": "missed, with an error in a change of 23%, against a bar of 15% and 40% for predicting no change", "least_change_taken_as_resolved": "27%"}, "mean bond length": {"bar": "missed, with an error in a change of 2.7% among films, against a bar of 2% and 22% for predicting no change", "least_change_taken_as_resolved": "4%"}, "mean coordination number": {"bar": "missed, with an error in a change of 13% (15% among films), against a bar of 10% and 69% for predicting no change", "least_change_taken_as_resolved": "17%"}}, "failed": {"refractive index": "an error in a change of 76%, against a bar of 3.5% and 18% for predicting no change"}}, "no_result": "Too few cells gave a relaxed glass. At this density 6 of the 6 melts ended with a large hole, or with no network that runs through the cell in all three directions, and are left out.", "run_times": ["melt and quenches on learned NEPs in LAMMPS, and an anneal on PET-MAD-S 1.6, 6 runs (100 atoms): 4,522 to 6,603 s each on 4 vCPUs (AMD EPYC)."]}